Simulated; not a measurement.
{"series": "a molecule that takes the H off one passivated site (at H189, a dangling bond on Si, backed by three O) in a stack of SiO₂ on the polar faces of 4H-SiC, by the molecule", "what_changes": "the molecule", "about": "These values are gathered from the members' own records, and the series may have further members that aren't given here. A pair of members is compared in the methods that have both. The methods disagree on it if two put it in opposite orders, each by more than any stated margin, and it's otherwise too close to tell if one is within that margin. Signs are counted likewise. A percentage is null where the mean size is within the margin. Agreement between methods doesn't show that they're right.", "quantities": [{"quantity": "the barrier from the start, in eV", "methods_and_checks": [{"for": ["HCl", "HF"], "about": "Plane-wave PAW DFT, with waves that fade out about a cutoff of 510 eV and end at 561, the one k-point (¼, ¼, ¼) and 0.01 eV of Gaussian smearing. A learned potential proposed each route, and r²SCAN and HSE06 each relaxed its ends and its elastic band, unless a member's note says otherwise. The other hybrids are single points on HSE06's path, and the other functionals on r²SCAN's. Each member has its own lowest route, so the partner atoms can differ, as well as what the series changes. A route has a start and an end. Each is this route's own local minimum, with the reactants or the products side by side, and their lowest form can lie well under it. A site alone was relaxed once from the clean stack's structure, with no search for lower forms. Against 10 measured activation energies of H₂'s reaction with dangling bonds and of the H's loss, with zero-point terms, HSE06 was 0.35 eV off on average (16% of their size). That missed our marks, but beat predicting no change between like cases. The others' mean misses were: HISS 0.36 eV (17%), r²SCAN 0.39 eV (18%). At the Si and Ge of a channel, its barriers counted from H₂ in the gas were on average 0.33 eV too low (21%), and its energies to free an H atom 0.48 eV too high (18%). Some of the measured barriers count from H₂ dissolved in the oxide, which could move that first error by 0.1 eV (6%) either way. Those are all in Si, SiGe, SiC or SiO₂, and no other material's, passivant's or step's energy was checked."}, {"for": ["H₂", "H₂O", "H₂S", "NH₃"], "about": "Plane-wave PAW DFT, with waves that fade out about a cutoff of 510 eV and end at 561, the one k-point (¼, ¼, ¼) and 0.01 eV of Gaussian smearing. A learned potential proposed each route, and r²SCAN and HSE06 each relaxed its ends and its elastic band, unless a member's note says otherwise. The other hybrids are single points on HSE06's path, and the other functionals on r²SCAN's. Each member has its own lowest route, so the partner atoms can differ, as well as what the series changes. A route has a start and an end. Each is this route's own local minimum, with the reactants or the products side by side, and their lowest form can lie well under it. Against 10 measured activation energies of H₂'s reaction with dangling bonds and of the H's loss, with zero-point terms, HSE06 was 0.35 eV off on average (16% of their size). That missed our marks, but beat predicting no change between like cases. The others' mean misses were: HISS 0.36 eV (17%), r²SCAN 0.39 eV (18%). At the Si and Ge of a channel, its barriers counted from H₂ in the gas were on average 0.33 eV too low (21%), and its energies to free an H atom 0.48 eV too high (18%). Some of the measured barriers count from H₂ dissolved in the oxide, which could move that first error by 0.1 eV (6%) either way. Those are all in Si, SiGe, SiC or SiO₂, and no other material's, passivant's or step's energy was checked."}], "members": [{"member": "HCl", "note": "In HSE06 the program warned that an end may lie above its minimum, which would make the barrier from it too low. In r²SCAN another route's end, with the products placed otherwise, lies 0.08 eV under this one's, so the barrier from there is that much higher.", "HSE06": 1.62, "HISS": 1.82, "r²SCAN": 1.53, "r²SCAN+rVV10": 1.53, "RPBE": 1.35}, {"member": "HF", "HSE06": 1.69, "HISS": 1.81, "r²SCAN": 1.58, "r²SCAN+rVV10": 1.59, "RPBE": 1.57}, {"member": "H₂", "HSE06": 2.85, "HISS": 3.0, "r²SCAN": 2.81, "r²SCAN+rVV10": 2.81, "RPBE": 2.81}, {"member": "H₂O", "HSE06": 1.86, "HISS": 2.03, "r²SCAN": 1.81, "r²SCAN+rVV10": 1.83, "RPBE": 1.68}, {"member": "H₂S", "note": "In HSE06 and r²SCAN the program warned that an end may lie above its minimum, which would make the barrier from it too low. In HSE06 the path dips at least 0.07 eV under its end on that side of the top, so the barrier from that dip is higher. In r²SCAN the path dips at least 0.06 eV under its end on that side of the top, so the barrier from that dip is higher. In r²SCAN another route's end, with the products placed otherwise, lies 0.06 eV under this one's, so the barrier from there is that much higher.", "HSE06": 2.0, "HISS": 2.25, "r²SCAN": 1.98, "r²SCAN+rVV10": 1.99, "RPBE": 1.69}, {"member": "NH₃", "note": "In HSE06 and r²SCAN the program warned that an end may lie above its minimum, which would make the barrier from it too low. In HSE06 the path passes a well of at least 0.22 eV, so it is more than one step, and only one of its tops was climbed. In HSE06 the path dips at least 0.22 eV under its start on that side of the top, so the barrier from that dip is higher. In r²SCAN the path dips at least 0.15 eV under its start on that side of the top, so the barrier from that dip is higher.", "HSE06": 1.95, "HISS": 2.12, "r²SCAN": 1.87, "r²SCAN+rVV10": 1.85, "RPBE": 1.83}], "agreement": {"margin": 0.05, "all methods": {"on_each_member's_sign": {"agree": 6, "disagree": 0}, "on_each_pair's_order": {"agree": 11, "disagree": 1, "too_close_to_tell": 3}}, "HISS against HSE06": {"on_each_member's_sign": {"agree": 6, "disagree": 0}, "on_each_pair's_order": {"agree": 13, "disagree": 0, "too_close_to_tell": 2}, "mean_difference": 0.177, "mean_absolute_difference_as_percent_of_the_mean_size": 8.9, "mean_absolute_difference_in_changes_between_members_as_percent_of_their_mean_size": 11.2}, "r²SCAN against HSE06": {"on_each_member's_sign": {"agree": 6, "disagree": 0}, "on_each_pair's_order": {"agree": 13, "disagree": 0, "too_close_to_tell": 2}, "mean_difference": -0.065, "mean_absolute_difference_as_percent_of_the_mean_size": 3.3, "mean_absolute_difference_in_changes_between_members_as_percent_of_their_mean_size": 8.8}, "r²SCAN+rVV10 against HSE06": {"on_each_member's_sign": {"agree": 6, "disagree": 0}, "on_each_pair's_order": {"agree": 13, "disagree": 0, "too_close_to_tell": 2}, "mean_difference": -0.0617, "mean_absolute_difference_as_percent_of_the_mean_size": 3.1, "mean_absolute_difference_in_changes_between_members_as_percent_of_their_mean_size": 9.9}, "RPBE against HSE06": {"on_each_member's_sign": {"agree": 6, "disagree": 0}, "on_each_pair's_order": {"agree": 13, "disagree": 0, "too_close_to_tell": 2}, "mean_difference": -0.173, "mean_absolute_difference_as_percent_of_the_mean_size": 8.7, "mean_absolute_difference_in_changes_between_members_as_percent_of_their_mean_size": 25.9}}}, {"quantity": "the reverse barrier, in eV", "methods_and_checks": [{"for": ["HCl", "HF"], "about": "Plane-wave PAW DFT, with waves that fade out about a cutoff of 510 eV and end at 561, the one k-point (¼, ¼, ¼) and 0.01 eV of Gaussian smearing. A learned potential proposed each route, and r²SCAN and HSE06 each relaxed its ends and its elastic band, unless a member's note says otherwise. The other hybrids are single points on HSE06's path, and the other functionals on r²SCAN's. Each member has its own lowest route, so the partner atoms can differ, as well as what the series changes. A route has a start and an end. Each is this route's own local minimum, with the reactants or the products side by side, and their lowest form can lie well under it. A site alone was relaxed once from the clean stack's structure, with no search for lower forms. Against 10 measured activation energies of H₂'s reaction with dangling bonds and of the H's loss, with zero-point terms, HSE06 was 0.35 eV off on average (16% of their size). That missed our marks, but beat predicting no change between like cases. The others' mean misses were: HISS 0.36 eV (17%), r²SCAN 0.39 eV (18%). At the Si and Ge of a channel, its barriers counted from H₂ in the gas were on average 0.33 eV too low (21%), and its energies to free an H atom 0.48 eV too high (18%). Some of the measured barriers count from H₂ dissolved in the oxide, which could move that first error by 0.1 eV (6%) either way. Those are all in Si, SiGe, SiC or SiO₂, and no other material's, passivant's or step's energy was checked."}, {"for": ["H₂", "H₂O", "H₂S", "NH₃"], "about": "Plane-wave PAW DFT, with waves that fade out about a cutoff of 510 eV and end at 561, the one k-point (¼, ¼, ¼) and 0.01 eV of Gaussian smearing. A learned potential proposed each route, and r²SCAN and HSE06 each relaxed its ends and its elastic band, unless a member's note says otherwise. The other hybrids are single points on HSE06's path, and the other functionals on r²SCAN's. Each member has its own lowest route, so the partner atoms can differ, as well as what the series changes. A route has a start and an end. Each is this route's own local minimum, with the reactants or the products side by side, and their lowest form can lie well under it. Against 10 measured activation energies of H₂'s reaction with dangling bonds and of the H's loss, with zero-point terms, HSE06 was 0.35 eV off on average (16% of their size). That missed our marks, but beat predicting no change between like cases. The others' mean misses were: HISS 0.36 eV (17%), r²SCAN 0.39 eV (18%). At the Si and Ge of a channel, its barriers counted from H₂ in the gas were on average 0.33 eV too low (21%), and its energies to free an H atom 0.48 eV too high (18%). Some of the measured barriers count from H₂ dissolved in the oxide, which could move that first error by 0.1 eV (6%) either way. Those are all in Si, SiGe, SiC or SiO₂, and no other material's, passivant's or step's energy was checked."}], "members": [{"member": "HCl", "note": "In HSE06 the program warned that an end may lie above its minimum, which would make the barrier from it too low. In r²SCAN another route's end, with the products placed otherwise, lies 0.08 eV under this one's, so the barrier from there is that much higher.", "HSE06": 2.28, "HISS": 2.45, "r²SCAN": 2.29, "r²SCAN+rVV10": 2.3, "RPBE": 2.12}, {"member": "HF", "HSE06": 2.67, "HISS": 2.85, "r²SCAN": 2.68, "r²SCAN+rVV10": 2.68, "RPBE": 2.47}, {"member": "H₂", "HSE06": 2.83, "HISS": 2.98, "r²SCAN": 2.78, "r²SCAN+rVV10": 2.77, "RPBE": 2.77}, {"member": "H₂O", "HSE06": 2.55, "HISS": 2.76, "r²SCAN": 2.57, "r²SCAN+rVV10": 2.57, "RPBE": 2.33}, {"member": "H₂S", "note": "In HSE06 and r²SCAN the program warned that an end may lie above its minimum, which would make the barrier from it too low. In HSE06 the path dips at least 0.07 eV under its end on that side of the top, so the barrier from that dip is higher. In r²SCAN the path dips at least 0.06 eV under its end on that side of the top, so the barrier from that dip is higher. In r²SCAN another route's end, with the products placed otherwise, lies 0.06 eV under this one's, so the barrier from there is that much higher.", "HSE06": 2.23, "HISS": 2.41, "r²SCAN": 2.23, "r²SCAN+rVV10": 2.23, "RPBE": 2.06}, {"member": "NH₃", "note": "In HSE06 and r²SCAN the program warned that an end may lie above its minimum, which would make the barrier from it too low. In HSE06 the path passes a well of at least 0.22 eV, so it is more than one step, and only one of its tops was climbed. In HSE06 the path dips at least 0.22 eV under its start on that side of the top, so the barrier from that dip is higher. In r²SCAN the path dips at least 0.15 eV under its start on that side of the top, so the barrier from that dip is higher.", "HSE06": 2.38, "HISS": 2.56, "r²SCAN": 2.37, "r²SCAN+rVV10": 2.36, "RPBE": 2.33}], "agreement": {"margin": 0.05, "all methods": {"on_each_member's_sign": {"agree": 6, "disagree": 0}, "on_each_pair's_order": {"agree": 13, "disagree": 0, "too_close_to_tell": 2}}, "HISS against HSE06": {"on_each_member's_sign": {"agree": 6, "disagree": 0}, "on_each_pair's_order": {"agree": 14, "disagree": 0, "too_close_to_tell": 1}, "mean_difference": 0.178, "mean_absolute_difference_as_percent_of_the_mean_size": 7.2, "mean_absolute_difference_in_changes_between_members_as_percent_of_their_mean_size": 7.6}, "r²SCAN against HSE06": {"on_each_member's_sign": {"agree": 6, "disagree": 0}, "on_each_pair's_order": {"agree": 14, "disagree": 0, "too_close_to_tell": 1}, "mean_difference": -0.00333, "mean_absolute_difference_as_percent_of_the_mean_size": 0.7, "mean_absolute_difference_in_changes_between_members_as_percent_of_their_mean_size": 9.7}, "r²SCAN+rVV10 against HSE06": {"on_each_member's_sign": {"agree": 6, "disagree": 0}, "on_each_pair's_order": {"agree": 14, "disagree": 0, "too_close_to_tell": 1}, "mean_difference": -0.005, "mean_absolute_difference_as_percent_of_the_mean_size": 0.9, "mean_absolute_difference_in_changes_between_members_as_percent_of_their_mean_size": 12.2}, "RPBE against HSE06": {"on_each_member's_sign": {"agree": 6, "disagree": 0}, "on_each_pair's_order": {"agree": 13, "disagree": 0, "too_close_to_tell": 2}, "mean_difference": -0.143, "mean_absolute_difference_as_percent_of_the_mean_size": 5.8, "mean_absolute_difference_in_changes_between_members_as_percent_of_their_mean_size": 29.5}}}, {"quantity": "the reaction energy, in eV", "methods_and_checks": [{"for": ["HCl", "HF"], "about": "Plane-wave PAW DFT, with waves that fade out about a cutoff of 510 eV and end at 561, the one k-point (¼, ¼, ¼) and 0.01 eV of Gaussian smearing. A learned potential proposed each route, and r²SCAN and HSE06 each relaxed its ends and its elastic band, unless a member's note says otherwise. The other hybrids are single points on HSE06's path, and the other functionals on r²SCAN's. Each member has its own lowest route, so the partner atoms can differ, as well as what the series changes. A route has a start and an end. Each is this route's own local minimum, with the reactants or the products side by side, and their lowest form can lie well under it. A site alone was relaxed once from the clean stack's structure, with no search for lower forms. Against 10 measured activation energies of H₂'s reaction with dangling bonds and of the H's loss, with zero-point terms, HSE06 was 0.35 eV off on average (16% of their size). That missed our marks, but beat predicting no change between like cases. The others' mean misses were: HISS 0.36 eV (17%), r²SCAN 0.39 eV (18%). At the Si and Ge of a channel, its barriers counted from H₂ in the gas were on average 0.33 eV too low (21%), and its energies to free an H atom 0.48 eV too high (18%). Some of the measured barriers count from H₂ dissolved in the oxide, which could move that first error by 0.1 eV (6%) either way. Those are all in Si, SiGe, SiC or SiO₂, and no other material's, passivant's or step's energy was checked."}, {"for": ["H₂", "H₂O", "H₂S", "NH₃"], "about": "Plane-wave PAW DFT, with waves that fade out about a cutoff of 510 eV and end at 561, the one k-point (¼, ¼, ¼) and 0.01 eV of Gaussian smearing. A learned potential proposed each route, and r²SCAN and HSE06 each relaxed its ends and its elastic band, unless a member's note says otherwise. The other hybrids are single points on HSE06's path, and the other functionals on r²SCAN's. Each member has its own lowest route, so the partner atoms can differ, as well as what the series changes. A route has a start and an end. Each is this route's own local minimum, with the reactants or the products side by side, and their lowest form can lie well under it. Against 10 measured activation energies of H₂'s reaction with dangling bonds and of the H's loss, with zero-point terms, HSE06 was 0.35 eV off on average (16% of their size). That missed our marks, but beat predicting no change between like cases. The others' mean misses were: HISS 0.36 eV (17%), r²SCAN 0.39 eV (18%). At the Si and Ge of a channel, its barriers counted from H₂ in the gas were on average 0.33 eV too low (21%), and its energies to free an H atom 0.48 eV too high (18%). Some of the measured barriers count from H₂ dissolved in the oxide, which could move that first error by 0.1 eV (6%) either way. Those are all in Si, SiGe, SiC or SiO₂, and no other material's, passivant's or step's energy was checked."}], "members": [{"member": "HCl", "note": "In HSE06 the program warned that an end may lie above its minimum, which would make the barrier from it too low. In r²SCAN another route's end, with the products placed otherwise, lies 0.08 eV under this one's, so the barrier from there is that much higher.", "HSE06": -0.66, "HISS": -0.63, "r²SCAN": -0.76, "r²SCAN+rVV10": -0.77, "RPBE": -0.77}, {"member": "HF", "HSE06": -0.98, "HISS": -1.04, "r²SCAN": -1.1, "r²SCAN+rVV10": -1.09, "RPBE": -0.91}, {"member": "H₂", "HSE06": 0.02, "HISS": 0.02, "r²SCAN": 0.03, "r²SCAN+rVV10": 0.04, "RPBE": 0.04}, {"member": "H₂O", "HSE06": -0.69, "HISS": -0.73, "r²SCAN": -0.75, "r²SCAN+rVV10": -0.74, "RPBE": -0.65}, {"member": "H₂S", "note": "In HSE06 and r²SCAN the program warned that an end may lie above its minimum, which would make the barrier from it too low. In HSE06 the path dips at least 0.07 eV under its end on that side of the top, so the barrier from that dip is higher. In r²SCAN the path dips at least 0.06 eV under its end on that side of the top, so the barrier from that dip is higher. In r²SCAN another route's end, with the products placed otherwise, lies 0.06 eV under this one's, so the barrier from there is that much higher.", "HSE06": -0.22, "HISS": -0.16, "r²SCAN": -0.25, "r²SCAN+rVV10": -0.25, "RPBE": -0.37}, {"member": "NH₃", "note": "In HSE06 and r²SCAN the program warned that an end may lie above its minimum, which would make the barrier from it too low. In HSE06 the path passes a well of at least 0.22 eV, so it is more than one step, and only one of its tops was climbed. In HSE06 the path dips at least 0.22 eV under its start on that side of the top, so the barrier from that dip is higher. In r²SCAN the path dips at least 0.15 eV under its start on that side of the top, so the barrier from that dip is higher.", "HSE06": -0.43, "HISS": -0.44, "r²SCAN": -0.49, "r²SCAN+rVV10": -0.5, "RPBE": -0.5}], "agreement": {"margin": 0.05, "all methods": {"on_each_member's_sign": {"agree": 5, "disagree": 0, "too_close_to_tell": 1}, "on_each_pair's_order": {"agree": 14, "disagree": 1}}, "HISS against HSE06": {"on_each_member's_sign": {"agree": 5, "disagree": 0, "too_close_to_tell": 1}, "on_each_pair's_order": {"agree": 14, "disagree": 0, "too_close_to_tell": 1}, "mean_difference": -0.00333, "mean_absolute_difference_as_percent_of_the_mean_size": 6.7, "mean_absolute_difference_in_changes_between_members_as_percent_of_their_mean_size": 12.3}, "r²SCAN against HSE06": {"on_each_member's_sign": {"agree": 5, "disagree": 0, "too_close_to_tell": 1}, "on_each_pair's_order": {"agree": 14, "disagree": 0, "too_close_to_tell": 1}, "mean_difference": -0.06, "mean_absolute_difference_as_percent_of_the_mean_size": 12.7, "mean_absolute_difference_in_changes_between_members_as_percent_of_their_mean_size": 13.0}, "r²SCAN+rVV10 against HSE06": {"on_each_member's_sign": {"agree": 5, "disagree": 0, "too_close_to_tell": 1}, "on_each_pair's_order": {"agree": 14, "disagree": 0, "too_close_to_tell": 1}, "mean_difference": -0.0583, "mean_absolute_difference_as_percent_of_the_mean_size": 13.0, "mean_absolute_difference_in_changes_between_members_as_percent_of_their_mean_size": 13.7}, "RPBE against HSE06": {"on_each_member's_sign": {"agree": 5, "disagree": 0, "too_close_to_tell": 1}, "on_each_pair's_order": {"agree": 14, "disagree": 0, "too_close_to_tell": 1}, "mean_difference": -0.0333, "mean_absolute_difference_as_percent_of_the_mean_size": 15.3, "mean_absolute_difference_in_changes_between_members_as_percent_of_their_mean_size": 24.7}}}, {"quantity": "the top's height over the separated reactants, with the site neutral, any molecule in the gas and any carrier at the band edge of 4H-SiC, in eV", "methods_and_checks": [{"for": ["HCl", "HF"], "about": "Plane-wave PAW DFT, with waves that fade out about a cutoff of 510 eV and end at 561, the one k-point (¼, ¼, ¼) and 0.01 eV of Gaussian smearing. A learned potential proposed each route, and r²SCAN and HSE06 each relaxed its ends and its elastic band, unless a member's note says otherwise. The other hybrids are single points on HSE06's path, and the other functionals on r²SCAN's. Each member has its own lowest route, so the partner atoms can differ, as well as what the series changes. A route has a start and an end. Each is this route's own local minimum, with the reactants or the products side by side, and their lowest form can lie well under it. A site alone was relaxed once from the clean stack's structure, with no search for lower forms. Against 10 measured activation energies of H₂'s reaction with dangling bonds and of the H's loss, with zero-point terms, HSE06 was 0.35 eV off on average (16% of their size). That missed our marks, but beat predicting no change between like cases. The others' mean misses were: HISS 0.36 eV (17%), r²SCAN 0.39 eV (18%). At the Si and Ge of a channel, its barriers counted from H₂ in the gas were on average 0.33 eV too low (21%), and its energies to free an H atom 0.48 eV too high (18%). Some of the measured barriers count from H₂ dissolved in the oxide, which could move that first error by 0.1 eV (6%) either way. Those are all in Si, SiGe, SiC or SiO₂, and no other material's, passivant's or step's energy was checked."}, {"for": ["H₂", "H₂O", "H₂S", "NH₃"], "about": "Plane-wave PAW DFT, with waves that fade out about a cutoff of 510 eV and end at 561, the one k-point (¼, ¼, ¼) and 0.01 eV of Gaussian smearing. A learned potential proposed each route, and r²SCAN and HSE06 each relaxed its ends and its elastic band, unless a member's note says otherwise. The other hybrids are single points on HSE06's path, and the other functionals on r²SCAN's. Each member has its own lowest route, so the partner atoms can differ, as well as what the series changes. A route has a start and an end. Each is this route's own local minimum, with the reactants or the products side by side, and their lowest form can lie well under it. Against 10 measured activation energies of H₂'s reaction with dangling bonds and of the H's loss, with zero-point terms, HSE06 was 0.35 eV off on average (16% of their size). That missed our marks, but beat predicting no change between like cases. The others' mean misses were: HISS 0.36 eV (17%), r²SCAN 0.39 eV (18%). At the Si and Ge of a channel, its barriers counted from H₂ in the gas were on average 0.33 eV too low (21%), and its energies to free an H atom 0.48 eV too high (18%). Some of the measured barriers count from H₂ dissolved in the oxide, which could move that first error by 0.1 eV (6%) either way. Those are all in Si, SiGe, SiC or SiO₂, and no other material's, passivant's or step's energy was checked."}], "members": [{"member": "HCl", "note": "In HSE06 the program warned that an end may lie above its minimum, which would make the barrier from it too low. In r²SCAN another route's end, with the products placed otherwise, lies 0.08 eV under this one's, so the barrier from there is that much higher.", "HSE06": 2.05, "HISS": 2.13, "r²SCAN": 1.76, "r²SCAN+rVV10": 1.48, "RPBE": 2.31}, {"member": "HF", "HSE06": 1.52, "HISS": 1.61, "r²SCAN": 1.27, "r²SCAN+rVV10": 1.12, "RPBE": 1.63}, {"member": "H₂", "HSE06": 2.9, "HISS": 3.03, "r²SCAN": 2.8, "r²SCAN+rVV10": 2.71, "RPBE": 3.0}, {"member": "H₂O", "HSE06": 1.78, "HISS": 1.89, "r²SCAN": 1.53, "r²SCAN+rVV10": 1.33, "RPBE": 1.93}, {"member": "H₂S", "note": "In HSE06 and r²SCAN the program warned that an end may lie above its minimum, which would make the barrier from it too low. In HSE06 the path dips at least 0.07 eV under its end on that side of the top, so the barrier from that dip is higher. In r²SCAN the path dips at least 0.06 eV under its end on that side of the top, so the barrier from that dip is higher. In r²SCAN another route's end, with the products placed otherwise, lies 0.06 eV under this one's, so the barrier from there is that much higher.", "HSE06": 2.53, "HISS": 2.65, "r²SCAN": 2.23, "r²SCAN+rVV10": 1.89, "RPBE": 2.83}, {"member": "NH₃", "note": "In HSE06 and r²SCAN the program warned that an end may lie above its minimum, which would make the barrier from it too low. In HSE06 the path passes a well of at least 0.22 eV, so it is more than one step, and only one of its tops was climbed. In HSE06 the path dips at least 0.22 eV under its start on that side of the top, so the barrier from that dip is higher. In r²SCAN the path dips at least 0.15 eV under its start on that side of the top, so the barrier from that dip is higher.", "HSE06": 2.14, "HISS": 2.23, "r²SCAN": 1.87, "r²SCAN+rVV10": 1.61, "RPBE": 2.46}], "agreement": {"margin": 0.05, "all methods": {"on_each_member's_sign": {"agree": 6, "disagree": 0}, "on_each_pair's_order": {"agree": 15, "disagree": 0}}, "HISS against HSE06": {"on_each_member's_sign": {"agree": 6, "disagree": 0}, "on_each_pair's_order": {"agree": 15, "disagree": 0}, "mean_difference": 0.103, "mean_absolute_difference_as_percent_of_the_mean_size": 4.8, "mean_absolute_difference_in_changes_between_members_as_percent_of_their_mean_size": 3.9}, "r²SCAN against HSE06": {"on_each_member's_sign": {"agree": 6, "disagree": 0}, "on_each_pair's_order": {"agree": 15, "disagree": 0}, "mean_difference": -0.243, "mean_absolute_difference_as_percent_of_the_mean_size": 11.3, "mean_absolute_difference_in_changes_between_members_as_percent_of_their_mean_size": 12.3}, "r²SCAN+rVV10 against HSE06": {"on_each_member's_sign": {"agree": 6, "disagree": 0}, "on_each_pair's_order": {"agree": 15, "disagree": 0}, "mean_difference": -0.463, "mean_absolute_difference_as_percent_of_the_mean_size": 21.5, "mean_absolute_difference_in_changes_between_members_as_percent_of_their_mean_size": 30.7}, "RPBE against HSE06": {"on_each_member's_sign": {"agree": 6, "disagree": 0}, "on_each_pair's_order": {"agree": 15, "disagree": 0}, "mean_difference": 0.207, "mean_absolute_difference_as_percent_of_the_mean_size": 9.6, "mean_absolute_difference_in_changes_between_members_as_percent_of_their_mean_size": 19.3}}}, {"quantity": "the reaction energy between the separated reactants and products, in eV", "methods_and_checks": ["Plane-wave PAW DFT, with waves that fade out about a cutoff of 510 eV and end at 561, the one k-point (¼, ¼, ¼) and 0.01 eV of Gaussian smearing. A learned potential proposed each route, and r²SCAN and HSE06 each relaxed its ends and its elastic band, unless a member's note says otherwise. The other hybrids are single points on HSE06's path, and the other functionals on r²SCAN's. Each member has its own lowest route, so the partner atoms can differ, as well as what the series changes. A route has a start and an end. Each is this route's own local minimum, with the reactants or the products side by side, and their lowest form can lie well under it. A site alone was relaxed once from the clean stack's structure, with no search for lower forms. Against 10 measured activation energies of H₂'s reaction with dangling bonds and of the H's loss, with zero-point terms, HSE06 was 0.35 eV off on average (16% of their size). That missed our marks, but beat predicting no change between like cases. The others' mean misses were: HISS 0.36 eV (17%), r²SCAN 0.39 eV (18%). At the Si and Ge of a channel, its barriers counted from H₂ in the gas were on average 0.33 eV too low (21%), and its energies to free an H atom 0.48 eV too high (18%). Some of the measured barriers count from H₂ dissolved in the oxide, which could move that first error by 0.1 eV (6%) either way. Those are all in Si, SiGe, SiC or SiO₂, and no other material's, passivant's or step's energy was checked."], "members": [{"member": "HCl", "note": "In HSE06 the program warned that an end may lie above its minimum, which would make the barrier from it too low. In r²SCAN another route's end, with the products placed otherwise, lies 0.08 eV under this one's, so the barrier from there is that much higher.", "HSE06": -0.38, "HISS": -0.42, "r²SCAN": -0.6, "r²SCAN+rVV10": -0.79, "RPBE": -0.15}, {"member": "HF", "HSE06": -1.24, "HISS": -1.3, "r²SCAN": -1.45, "r²SCAN+rVV10": -1.5, "RPBE": -1.12}], "agreement": {"margin": 0.05, "all methods": {"on_each_member's_sign": {"agree": 2, "disagree": 0}, "on_each_pair's_order": {"agree": 1, "disagree": 0}}, "HISS against HSE06": {"on_each_member's_sign": {"agree": 2, "disagree": 0}, "on_each_pair's_order": {"agree": 1, "disagree": 0}, "mean_difference": -0.05, "mean_absolute_difference_as_percent_of_the_mean_size": 6.2, "mean_absolute_difference_in_changes_between_members_as_percent_of_their_mean_size": 2.3}, "r²SCAN against HSE06": {"on_each_member's_sign": {"agree": 2, "disagree": 0}, "on_each_pair's_order": {"agree": 1, "disagree": 0}, "mean_difference": -0.215, "mean_absolute_difference_as_percent_of_the_mean_size": 26.5, "mean_absolute_difference_in_changes_between_members_as_percent_of_their_mean_size": 1.2}, "r²SCAN+rVV10 against HSE06": {"on_each_member's_sign": {"agree": 2, "disagree": 0}, "on_each_pair's_order": {"agree": 1, "disagree": 0}, "mean_difference": -0.335, "mean_absolute_difference_as_percent_of_the_mean_size": 41.4, "mean_absolute_difference_in_changes_between_members_as_percent_of_their_mean_size": 17.4}, "RPBE against HSE06": {"on_each_member's_sign": {"agree": 2, "disagree": 0}, "on_each_pair's_order": {"agree": 1, "disagree": 0}, "mean_difference": 0.175, "mean_absolute_difference_as_percent_of_the_mean_size": 21.6, "mean_absolute_difference_in_changes_between_members_as_percent_of_their_mean_size": 12.8}}}]}